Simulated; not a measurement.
{"subject": "β-Ga₂O₃ with Lu on 1.67% of the Ga sites (6.3×10²⁰ cm⁻³)", "series": ["Dopants on 1.67% of the Ga sites of β-Ga₂O₃ (6.3×10²⁰ cm⁻³)", "Lu on Ga in β-Ga₂O₃"], "host": {"name": "β-Ga₂O₃", "space_group": "C2/m", "conventional_vectors_ang": {"a": [12.256, 0.0, 0.005], "b": [0.0, 3.04, 0.0], "c": [-1.389, 0.0, 5.641]}, "about": "Its lattice was relaxed beforehand in our DFT code, with r²SCAN.", "conduction_edge_at": "Γ", "valence_edge_at": "a point 0.70 Å⁻¹ from Γ"}, "cell": {"about": "One neutral dopant in a periodic cell with the undoped lattice, so the dopants form an ordered array, all of them substitutional, with no pairs, clusters or compensating defects. It doesn't show whether so much can be dissolved, or how much of it would be active in a real sample. In particular, one neutral dopant can't form a negative DX centre by taking another's electron.", "formula": "Ga59O90Lu", "nearest_dopants_apart_ang": 12.1, "vectors_ang": [[7.517, 7.599, -5.638], [7.517, -7.599, -5.638], [-10.868, 0.0, -5.646]]}, "structure": {"method": "r²SCAN in VASP 6.6.1 (our patched build), on a k-mesh of 3×3×3, through Γ, with our own optimiser. PBEsol first relaxed 7 starts with no symmetry in a cell of 60 atoms: the dopant on each of the 2 distinct sites, and on the best one or two, with its neighbours moved out or in, with a bond broken in either of two ways, and shaken. r²SCAN then relaxed the lowest few there, each with the symmetry that it nearly had, and the best once more with no symmetry and a bond stretched. The lowest, and up to three others that might be lower at this concentration, were then relaxed in this cell. A form with less symmetry is taken only if it's lower by about 0.03 eV. In r²SCAN, a dopant whose valence differs from the replaced atom's began with a moment, and unless one is given lost it, or was lower without it. A hybrid's own relaxation, which wasn't run, might trap a carrier that this leaves free.", "site": "Ga 4i, beside 6 O", "point_group": "m", "keeps_the_site's_symmetry": true, "dopant's_move_ang": 0.09, "bonds_ang": ["O 2.090", "O 2.102", "O 2.102", "O 2.195", "O 2.232", "O 2.232"], "the_replaced_atom's_bonds_ang": ["O 1.938", "O 1.945", "O 1.945", "O 2.012", "O 2.073", "O 2.073"], "atoms_near_the_dopant_ang": ["Lu 0.000 0.000 0.000", "O 2.070 0.000 0.286", "O -0.440 1.697 1.160", "O -0.440 -1.697 1.160", "O -2.027 0.000 -0.841", "O 0.130 -1.616 -1.533", "O 0.130 1.616 -1.533", "Ga -0.016 3.097 -0.097", "Ga -0.016 -3.097 -0.097", "Ga -1.765 -1.533 -2.202", "Ga -1.765 1.533 -2.202", "O 1.078 0.000 3.050", "Ga 0.101 1.567 2.898", "Ga 0.101 -1.567 2.898", "Ga -3.311 0.000 0.508", "Ga 2.985 -1.554 0.555", "Ga 2.985 1.554 0.555", "O 2.456 0.000 -2.492", "Ga 1.479 -1.535 -2.809", "Ga 1.479 1.535 -2.809", "O -2.763 0.000 2.272", "O 1.908 -3.031 0.256", "O 1.907 3.031 0.256", "O -1.374 0.000 -3.343", "O -1.921 3.059 -0.791", "O -1.921 -3.059 -0.791"]}, "lattice_strain": {"method": "r²SCAN in VASP 6.6.1 (our patched build): the doped cell's stress, less the undoped cell's and corrected for the plane waves' cutoff and the forces left on its atoms, over the host's stiffness. This is the strain that would free the cell, to first order, averaged over the dopant's orientations. It includes the free carriers' own effect. The bands below are at the undoped lattice, and the gap's further change is the undoped host's under this strain, in r²SCAN.", "known_error": "Against measured lattices, for 17 dopants in Si, Ge, diamond, GaAs, GaSb and two oxides, the median error in the strain over the dopants' density was 0.25 Å³, or 9%, with every sign right, which passed our check. In those oxides, Nb's in SrTiO₃ was 1% too large, and Sn's in In₂O₃ 37% too small. It has no layered host.", "mean_linear_strain_percent": 0.213, "by_axis_percent": {"along a": 0.259, "along b": 0.254, "normal to a and b": 0.127}, "linear_strain_over_the_dopants'_density_ang3": 3.36, "gap's_further_change_eV": -0.05}, "bands": {"method": "Each method is a self-consistent run in VASP 6.6.1 (our patched build) on the structure above, with a Gaussian smearing of 0.08 eV and no spin–orbit coupling. Our own script unfolds its orbitals by projecting them on the host's Bloch states. A doped cell's band edge is where most of the weight of the host's edge state has gone, so the dopant's own states may lie in the gap beyond it. Where the dopant splits degenerate states, an edge or valley is the mean of those that fold onto one k-point of the cell. Changes are from the same cell with no dopant, and an edge's own shift is against the mean potential at the cores of the host's atoms beyond the dopant's neighbours. A share on an atom is that of the weight within all the atoms' spheres. Carriers count as free where over half of their orbital (or 35%, if that gives a whole number of them) lies on the host's few states nearest the edge, or nearly all on its nearest dozen, and the edge itself holds some. Two filled orbitals that share one such state evenly count as one. The plane waves reach 430 eV, with the PAW files Ga_d_GW, Lu_3 and O_GW. The array folds host states near the conduction edge onto each other, and the dopant's self-consistent potential mixes them. The scattering potential is the root-mean-square matrix element between those that first become nearly level, about 0.92 eV from the edge and 0.56 Å⁻¹ apart, times the cell's volume. Where a second band is nearly level at the same wavevector, the mean includes the element with it too, which may be zero by symmetry. In the Born approximation the rate of scattering between them goes as its square. It isn't a mobility, and says nothing of scattering between other states. It's left out where the dopant mixes them strongly with further levels.", "known_error": "For 11 isovalent dopants in tetrahedral hosts and In₂O₃, HSE06's change of gap, with the lattice free, always had the measured sign, and a median error of 0.02 eV, or 18% (15 to 34% in the meta-GGAs). It missed our check on the differences between one host's dopants. In our tests on F in ZnO and Al in Si, a cutoff of 620 eV with finer grids moved the meta-GGAs' change of gap, Fermi level and mass by at most 1%. For Al in 54 atoms of Si, a finer k-mesh moved HSE06's by 3%, 1% and under 1%. The array's shape matters. For 147 dopants in two shapes of cell, scaled to one concentration, r²SCAN's change of gap differed by a median of 0.012 eV (28% of it), and for one in ten by over 0.04 eV, or more than its own size. ", "r²SCAN, a meta-GGA": {"k_mesh": "3×3×3, through Γ", "spin": "It was run without spin.", "outcome": "It gives no free carriers.", "undoped_gap_eV": 2.964, "gap_change_eV": 0.064, "conduction_edge": {"shift_eV": 0.056, "weight_kept_percent": 98, "on_the_dopant_percent": 0.5}, "valence_edge": {"shift_eV": -0.008, "weight_kept_percent": 99, "on_the_dopant_percent": 0.1}, "gap_between_the_cell's_filled_and_empty_bands_at_the_k_points_run_eV": 3.026, "conduction_band_at_the_level_that_one_electron_for_each_dopant_would_reach": {"slope_over_the_undoped_band's": 0.99, "with_only_the_seven_nearest_put_down_to_the_array": 0.99, "with_the_array's_own_slowing": 0.99, "weight_kept_percent": 98, "on_the_dopant_percent": 0.4, "on_the_replaced_atom_when_undoped_percent": 0.9}, "scattering_potential_for_electrons_eV_ang3": 25.0}, "TASK, a meta-GGA made for band gaps": {"k_mesh": "3×3×3, through Γ", "spin": "It was run without spin.", "outcome": "It gives no free carriers.", "undoped_gap_eV": 4.06, "gap_change_eV": 0.063, "conduction_edge": {"shift_eV": 0.055, "weight_kept_percent": 98, "on_the_dopant_percent": 0.4}, "valence_edge": {"shift_eV": -0.008, "weight_kept_percent": 99, "on_the_dopant_percent": 0.1}, "gap_between_the_cell's_filled_and_empty_bands_at_the_k_points_run_eV": 4.122, "conduction_band_at_the_level_that_one_electron_for_each_dopant_would_reach": {"slope_over_the_undoped_band's": 0.99, "with_only_the_seven_nearest_put_down_to_the_array": 0.99, "with_the_array's_own_slowing": 0.99, "weight_kept_percent": 98, "on_the_dopant_percent": 0.3, "on_the_replaced_atom_when_undoped_percent": 0.9}, "scattering_potential_for_electrons_eV_ang3": 30.0}, "LAK, a meta-GGA made for gaps and bonding": {"k_mesh": "3×3×3, through Γ", "spin": "It was run without spin.", "outcome": "It gives no free carriers.", "undoped_gap_eV": 3.245, "gap_change_eV": 0.064, "conduction_edge": {"shift_eV": 0.056, "weight_kept_percent": 98, "on_the_dopant_percent": 0.5}, "valence_edge": {"shift_eV": -0.008, "weight_kept_percent": 99, "on_the_dopant_percent": 0.1}, "gap_between_the_cell's_filled_and_empty_bands_at_the_k_points_run_eV": 3.308, "conduction_band_at_the_level_that_one_electron_for_each_dopant_would_reach": {"slope_over_the_undoped_band's": 0.99, "with_only_the_seven_nearest_put_down_to_the_array": 0.99, "with_the_array's_own_slowing": 0.99, "weight_kept_percent": 98, "on_the_dopant_percent": 0.4, "on_the_replaced_atom_when_undoped_percent": 0.9}, "scattering_potential_for_electrons_eV_ang3": 25.0}, "no_result": {"HSE06": "It wasn't run in this cell."}, "agreement": "The methods agree on the number of free carriers. At the undoped lattice the gap widens in r²SCAN, TASK and LAK."}, "run_times": ["PBEsol relaxation of a doped cell in VASP, 7 runs (60 atoms): 299 to 629 s each on 8 vCPUs (AMD EPYC, Intel Xeon).", "r²SCAN relaxation of a doped cell in VASP, 4 runs (60 to 150 atoms): 1,915 to 7,592 s each on 32 vCPUs (AMD EPYC).", "r²SCAN bands of the doped cell in VASP (150 atoms): 3,900 s on 32 vCPUs (AMD EPYC).", "r²SCAN bands of the undoped cell in VASP (150 atoms): 3,555 s on 32 vCPUs (AMD EPYC).", "TASK bands of the doped cell in VASP (150 atoms): 3,440 s on 32 vCPUs (AMD EPYC).", "TASK bands of the undoped cell in VASP (150 atoms): 3,076 s on 32 vCPUs (Intel Xeon).", "LAK bands of the doped cell in VASP (150 atoms): 2,995 s on 32 vCPUs (AMD EPYC).", "LAK bands of the undoped cell in VASP (150 atoms): 3,774 s on 32 vCPUs (AMD EPYC).", "r²SCAN stress of the doped cell in VASP (150 atoms): 4,404 s on 32 vCPUs (AMD EPYC).", "r²SCAN stress of the undoped cell in VASP (150 atoms): 4,655 s on 32 vCPUs (AMD EPYC)."]}